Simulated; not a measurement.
{"formula": "YTiCo11", "space_group": "Imm2", "property": "orbital make-up of the electronic states", "method": {"name": "r²SCAN, with Löwdin's projections of the states", "program": "our DFT code", "known_error": "In our tests on 61 crystals, our DFT code and VASP agreed within 0.05 eV on a centre and 1 point on a share nine times in ten, but another choice of orbitals often changes a share by 10 to 60% of itself, and typically moves a centre by 0.1 eV, or by 0.3 for an early metal's d and 0.7 for a metal's p."}, "notes": ["Our DFT code projects the states on free atoms' orbitals, made orthogonal by Löwdin's method, and our own script averages over energy, so counts and shares are approximate.", "A shell's centre is the mean energy of the middle 80% of its filled states, over all its element's atoms, and its marks are the means around their 10% and 90% points. Its count includes its share of the bonds, so a formally empty shell has one too.", "Energies are from the Fermi level, and states are counted down to −12 eV, or −17 for Y 4d and Ti 3d. A shell may have gaps between its marks, so its centre is a mean and needn't be a level. Weight in a distant band can pull a mark far out, and the centre too.", "Densities of states are of both spins, and are converged to about 5%, except beside narrow peaks and in dips. Those at the Fermi level are averaged over about 0.1 eV, so beside a steep edge they take in its tail.", "The rest of the states lies in shells that aren't named, such as most elements' outer s, or in no orbital, as between the atoms. Most metals' empty p shells aren't projected on, so their neighbours' counts and shares take in part of that weight.", "The d shell of Y is wide enough to take in part of the neighbours' states, so its weight in the filled states and at the Fermi level can be too high.", "The remaining notes are on the crystal's structure and ground state.", "r²SCAN puts the magnetic metals Cr, Fe and Co too low in energy beside many of their compounds, so one that has been made can seem unstable, most of all where that element is among its competing phases.", "r²SCAN can give a metal moments that are too large, or that the real one lacks, and can choose the wrong order."], "values": {"filled_shells": {"Y 4d": {"electrons_per_atom": 2.4, "centre_eV": -2.81, "lower_mark_eV": -5.4, "upper_mark_eV": -0.6}, "Ti 3d": {"electrons_per_atom": 3.0, "centre_eV": -2.57, "lower_mark_eV": -4.8, "upper_mark_eV": -0.6}, "Co 3d": {"electrons_per_atom": 7.8, "centre_eV": -2.86, "lower_mark_eV": -4.8, "upper_mark_eV": -1.0}}, "states_at_the_fermi_level_per_eV_per_atom": 0.74, "mean_states_per_eV_per_atom_in_ranges_from_the_fermi_level": {"−1.5 to 0 eV": 0.8, "−0.3 to 0 eV": 0.8, "0 to 0.3 eV": 0.97, "0 to 1.5 eV": 1.16}, "shares_at_the_fermi_level_percent": {"Co 3d": 72, "Ti 3d": 9, "Y 4d": 5, "the rest": 14}, "states_at_the_fermi_level_per_eV_per_atom_of_its_element": {"Y 4d": 0.49, "Ti 3d": 0.84, "Co 3d": 0.63}}, "structure": {"cell": {"a": 4.631, "b": 8.353, "c": 8.349}, "sites": [["Y", "2a", 0, 0, 0], ["Ti", "2a", 0, 0, 0.3751], ["Co", "2a", 0, 0, 0.6555], ["Co", "2b", 0, 0.5, 0.2743], ["Co", "2b", 0, 0.5, 0.7274], ["Co", "4d", 0, 0.2767, 0.5069], ["Co", "4d", 0, 0.3597, 0.0064], ["Co", "8e", 0.2478, 0.2456, 0.7534]], "relaxed_in": "r²SCAN", "starting_structure": "a calculated one from the Materials Project"}, "ground_state": {"method": "r²SCAN", "program": "our DFT code", "energy_above_hull_meV_per_atom": 12, "magnetic_order": "ferrimagnetic"}, "notes_on_the_results": {"notes": ["Within 1.5 eV of the Fermi level the density of states, per eV and atom and averaged over about 0.1 eV, is highest (1.37) at +0.95 eV. Within 1.5 eV of the Fermi level it is lowest (0.46) at −0.80 eV."]}, "run_times": {"this_property": ["Our DFT code, r²SCAN single point with density of states (13 atoms, 9×9×9 k-mesh, 16×16×16 k-mesh for the density of states, spin-polarised): 4.5 min on 16 vCPUs (AMD EPYC)."]}}